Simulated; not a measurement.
{"formula": "TiRh", "space_group": "Pm-3m", "property": "phonon spectrum", "method": {"name": "harmonic phonons by finite displacements in r²SCAN", "program": "Our DFT code for the forces and phonopy 4.13 for the interpolation, with our own scripts for the force constants and sums", "known_error": "In our tests of r²SCAN, 11 of 136 crystals with a measured structure had an imaginary mode, and in 7 crystals whose lowest mode was at 20i to 73i cm⁻¹, VASP's lay within 9 cm⁻¹ of it."}, "notes": ["The force constants are from frozen waves at 6 distinct wavevectors, on a superlattice that is at least 10 Å across.", "The electrons are smeared by 0.15 eV, which weakens any anomaly that comes from the Fermi surface.", "The zone's boundary is listed only where a wave doubles the cell.", "In a metal an imaginary mode can depend on the functional: in our test on a compound without moments, one of about 70i cm⁻¹ in r²SCAN was a real 75 in PBEsol.", "The k-points can move a metal's low modes far: in our tests a denser mesh raised one by half in one metal, and made a large imaginary one real in another.", "The dispersion's lines are in the reciprocal axes of the conventional cell, and run from Γ up to the wave that doubles the primitive cell. A point with * is interpolated, which is least sure for the lowest branches, and can make a real mode imaginary.", "A negative frequency is an imaginary one.", "Wavevectors q are in the reciprocal axes of the conventional cell.", "The remaining notes are on the crystal's structure and ground state.", "A real form can lie above another if it is made at high pressure or temperature. DFT can also misrank two forms, as r²SCAN puts rutile above anatase, and hcp Co above bcc."], "caution": "Some of these results are doubtful; see the notes after them.", "structure": {"cell": {"a": 3.09}, "sites": [["Ti", "1a", 0, 0, 0], ["Rh", "1b", 0.5, 0.5, 0.5]], "relaxed_in": "r²SCAN", "starting_structure": "a calculated one from the Materials Project"}, "values": {"has_imaginary_modes": true, "most_imaginary_frequency_cm-1": -47, "most_imaginary_at": "q = (1/2, 1/4, 1/4)", "highest_frequency_cm-1": 267, "optical_frequencies_at_gamma_cm-1": [188, 188, 188], "frequencies_at_zone_boundary_cm-1": {"M": [45, 49, 49, 169, 249, 249], "X": [47, 47, 128, 167, 167, 267], "R": [84, 84, 84, 235, 235, 235]}, "dispersion_cm-1": {"(ζ, 0, 0)": {"ζ = 0": [0, 0, 0, 188, 188, 188], "ζ = 1/8*": [33, 33, 59, 185, 185, 186], "ζ = 1/4*": [55, 55, 98, 176, 176, 205], "ζ = 3/8*": [55, 55, 119, 169, 169, 247], "ζ = 1/2": [47, 47, 128, 167, 167, 267]}, "(ζ, ζ, 0)": {"ζ = 0": [0, 0, 0, 188, 188, 188], "ζ = 1/8*": [-12, 46, 87, 174, 181, 194], "ζ = 1/4": [20, 68, 70, 170, 206, 215], "ζ = 3/8*": [38, 41, 59, 168, 239, 241], "ζ = 1/2": [45, 49, 49, 169, 249, 249]}, "(ζ, ζ, ζ)": {"ζ = 0": [0, 0, 0, 188, 188, 188], "ζ = 1/8*": [35, 35, 94, 168, 191, 191], "ζ = 1/4*": [-39, 71, 71, 206, 206, 207], "ζ = 7/24*": [-43, 78, 78, 214, 214, 214], "ζ = 3/8*": [50, 84, 84, 225, 227, 227], "ζ = 1/2": [84, 84, 84, 235, 235, 235]}}, "density_of_states": {"bin_width_cm-1": 20, "percent_of_modes": [2, 5, 9, 17, 7, 1, 0, 0, 12, 10, 8, 9, 9, 2], "percent_imaginary": 7.5}, "mean_frequency_cm-1": null, "zero_point_energy_meV_per_atom": null, "vibrational_entropy_J_per_K_mol_atoms": null, "isochoric_heat_capacity_J_per_K_mol_atoms": null}, "ground_state": {"method": "r²SCAN", "program": "our DFT code", "energy_above_hull_meV_per_atom": 46, "magnetic_order": "none"}, "notes_on_the_results": {"notes": ["The imaginary modes weren't calculated again with more k-points, although too few can make one where the bands are steep.", "There are imaginary modes at 1 of the 6 wavevectors that were calculated. The lowest calculated mode is 47i cm⁻¹ at q = (1/2, 1/4, 1/4). It has 95% of its kinetic energy on Rh. Rh moves furthest. So the crystal, as calculated, would distort at 0 K, unless zero-point motion prevents it. Heat can make such a structure stable, which harmonic phonons can't show.", "The sums over the modes don't count as values, since they need every mode to be real. With every imaginary mode, which is 7.5% of all, taken as a real one of the same size, the sums over the zone give a mean frequency of 133 cm⁻¹, a zero-point energy of 24.8 meV per atom, and at 298 K an entropy of 43.1 and a heat capacity of 23.8 J/(K·mol of atoms). The lowest gap in the spectrum runs from 128 to 167 cm⁻¹.", "The remaining notes are on the crystal's structure and ground state.", "The crystal lies 46 meV per atom above another structure of this formula, one built by analogy with a form of ZrRh, in space group Cmcm."]}, "run_times": {"this_property": ["Our DFT code, r²SCAN single point (2 atoms, 8,192 k-points): 8 s on 4 vCPUs (AMD EPYC).", "Our DFT code, r²SCAN single point, 7 runs: from 17 s (4 atoms, 4,096 k-points) to 64 s (8 atoms, 2,048 k-points) on 16 vCPUs, summing to 4.2 min.", "phonopy, phonon spectrum and thermal properties from given force constants (2 atoms): 2 s on 4 vCPUs (AMD EPYC).", "phonopy, phonon density of states from given force constants (2 atoms): 2 s on 4 vCPUs (AMD EPYC).", "phonopy, phonon dispersion from given force constants (2 atoms): 1 s on 4 vCPUs (AMD EPYC).", "Together these used 69 vCPU-minutes."]}}